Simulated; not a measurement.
{"formula": "KBa4As3O", "space_group": "I4/mcm", "property": "spin–orbit splittings at the band edges", "method": {"name": "r²SCAN with spin–orbit coupling", "program": "dft", "known_error": "In our tests on 11 semiconductors with no atom heavier than tellurium, r²SCAN's split-off energies were typically 5% under the measured ones (in Carrier and Wei, arXiv:cond-mat/0403409), while its gaps are usually too narrow, and its spin splittings have had only one test against measurement (Sakano et al., arXiv:1205.3005)."}, "notes": ["The bands, and so the gap, were made self-consistent with spin–orbit coupling, with no atom moved.", "The crystal has an inversion, which with time reversal keeps every level twofold, so no band's spins are split.", "Coordinates of k are in the reciprocal axes of the conventional cell.", "The remaining notes are on the crystal's structure and ground state.", "The gap in r²SCAN+rVV10 is typically 20 to 30% too narrow, by our tests."], "structure": {"cell": {"a": 8.364, "c": 15.903}, "sites": [["K", "4c", 0, 0, 0], ["Ba", "16l", 0.1665, 0.6665, 0.1508], ["As", "4a", 0, 0, 0.25], ["As", "8h", 0.3935, 0.8935, 0], ["O", "4b", 0, 0.5, 0.25]], "relaxed_in": "r²SCAN+rVV10", "starting_structure": "a guess, made by putting other elements into another crystal's structure, and relaxing or resizing it with learned potentials"}, "values": {"r²SCAN_gap_without_the_coupling_eV": 1.48, "r²SCAN_gap_with_the_coupling_eV": 1.48, "valence_top_at": "zone-boundary point k = (0.5, 0.5, 0)", "conduction_bottom_at": "near k = (0.29, 0.28, 0.01)", "valence_spin_splitting_meV": 0, "valence_spin_splitting_coefficient_α_eV_Å": 0, "conduction_spin_splitting_meV": 0, "conduction_spin_splitting_coefficient_α_eV_Å": 0}, "ground_state": {"method": "r²SCAN+rVV10", "program": "dft", "energy_above_hull_meV_per_atom": 0, "magnetic_order": "none"}, "notes_on_the_results": {"notes": ["Without the coupling, neither edge is a threefold level that lies clear of the other bands, so no split-off energy is given."]}, "run_times": {"this_property": ["r²SCAN single point, 2 runs (18 atoms): 17 s (75 k-points) and 21 s (16 k-points) on 4 vCPUs (Intel Xeon).", "r²SCAN single point with band energies, 2 runs (18 atoms, 16 k-points): 8 s (bands at 38 k-points) and 15 s (bands at 43 k-points) on 16 vCPUs.", "r²SCAN single point with band energies, 2 runs (18 atoms, 16 k-points, bands at 15 k-points): 23 to 62 s each on 4 vCPUs (Intel Xeon).", "r²SCAN+SOC single point with band energies (18 atoms, 16 k-points, with a search for the band edges over many further k-points): 29 s on 16 vCPUs (Intel Xeon).", "Together these used 22 vCPU-minutes."]}}